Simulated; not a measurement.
{"formula": "TaN", "space_group": "P-62m", "property": "band gap", "method": {"name": "HSE06, without phonons or spin–orbit coupling, but for the values that name the coupling", "program": "dft", "known_error": "In our tests HSE06 closed several narrow gaps, of up to 0.3 eV, and an optical one of 0.75 eV. A zero can also be false where the real crystal has a lower symmetry."}, "notes": ["The calculation keeps the crystal's symmetry, so it could miss a gap that needs orbitals or charges to order, or atoms to pair."], "values": {"band_gap_eV": 0.0, "band_gap_with_spin_orbit_eV": 0.0}, "measured": ["Measured: band gap 0 eV (ε, hexagonal, a metal, no gap)."], "structure": {"cell": {"a": 5.2, "c": 2.91}, "sites": [["Ta", "1a", 0, 0, 0], ["Ta", "2d", "1/3", "2/3", 0.5], ["N", "3f", 0.3925, 0, 0]], "relaxed_in": "r²SCAN", "starting_structure": "a measured one from the Crystallography Open Database"}, "ground_state": {"method": "r²SCAN", "program": "dft", "energy_above_hull_meV_per_atom": 0, "band_gap_eV": 0.0, "band_gap_with_spin_orbit_eV": 0.0, "magnetic_order": "none"}, "notes_on_the_results": {"notes": ["When HSE06 is made self-consistent with spin–orbit coupling, there is still no gap."]}, "run_times": {"this_property": ["HSE06 single point with band energies (6 atoms, 225 k-points, bands at 3 k-points): 16 s on 16 vCPUs (AMD EPYC).", "HSE06 single point (6 atoms, 225 k-points): 11 s on 16 vCPUs (AMD EPYC).", "r²SCAN+SOC single point with band energies (6 atoms, 539 k-points, with a search for the band edges): 18 s on 16 vCPUs (AMD EPYC).", "HSE06+SOC single point with band energies (6 atoms, 225 k-points, bands at 2 k-points): 56 s on 16 vCPUs (AMD EPYC).", "Together these used 27 vCPU-minutes."]}}